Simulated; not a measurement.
{"formula": "AgRhSe2", "space_group": "R-3m", "property": "Seebeck coefficient against doping and temperature", "of": {"carriers": "holes"}, "method": {"name": "Boltzmann equation at a constant relaxation time, on HSE06's bands with spin–orbit coupling, as our own script fitted them to its levels and r²SCAN's", "program": "The DFT code and BoltzTraP2 26.3.1", "known_error": "In our tests on 16 doped crystals with gaps under 1 eV in r²SCAN, it missed 66 measured coefficients by 20 μV/K in the median, and nine in ten by under 70."}, "notes": ["BoltzTraP2 interpolated the bands from 260 k-points that symmetry leaves distinct, and misses further points near the edges by about 1 meV.", "Each mass is that of one parabolic band with as many holes and the same conductivity or Seebeck coefficient. Those are of the holes alone, and count the undoped crystal's own among them.", "The values without an axis are for grains of all orientations side by side.", "While one sign of carrier conducts, the coefficient depends on how the relaxation time changes with energy, and not on its length. The second set of values has scattering in proportion to the density of states, which in doped crystals missed measurements by more, nearly always falling short, and sometimes had the wrong sign.", "Doping only moves the Fermi level in the static crystal's bands, which is crude at 10²¹ per cm³. Phonon drag and polarons are left out, and whether the crystal can be so doped or so heated isn't calculated.", "The remaining notes are on the crystal's structure and ground state.", "r²SCAN puts Cu's and Ag's filled d levels too high, so such a compound's gap is typically 0.6 to 1.1 eV too narrow, and can close."], "caution": "Some of these results are doubtful; see the notes after them.", "structure": {"cell": {"a": 3.705, "c": 22.538}, "sites": [["Ag", "3a", 0, 0, 0], ["Rh", "3b", 0, 0, 0.5], ["Se", "6c", 0, 0, 0.1105]], "relaxed_in": "r²SCAN", "starting_structure": "a calculated one from the Alexandria database"}, "values": {"net_doping_per_cm3": [1e+18, 1e+19, 1e+20, 1e+21], "seebeck_coefficient_microvolt_per_K": {"300 K": [496, 301, 132, 47], "600 K": [556, 407, 221, 88], "900 K": [-279, 342, 281, 126]}, "seebeck_coefficient_with_scattering_by_density_of_states_microvolt_per_K": {"300 K": [431, 238, 78, 18], "600 K": [468, 332, 150, 39], "900 K": [-342, 221, 203, 67]}, "seebeck_coefficient_by_axis_microvolt_per_K": {"a": {"300 K": [494, 299, 131, 59], "600 K": [561, 414, 231, 106], "900 K": [-268, 360, 299, 145]}, "c": {"300 K": [500, 305, 133, 19], "600 K": [547, 395, 205, 40], "900 K": [-298, 306, 245, 69]}}, "conductivity_over_relaxation_time_1e18_per_ohm_m_s": {"300 K": [0.025, 0.25, 2.3, 17], "600 K": [0.022, 0.21, 2.0, 17], "900 K": [0.15, 0.22, 1.9, 16]}, "conductivity_over_relaxation_time_by_axis_1e18_per_ohm_m_s": {"a": {"300 K": [0.023, 0.23, 2.1, 18], "600 K": [0.021, 0.2, 1.9, 18], "900 K": [0.15, 0.22, 1.9, 18]}, "c": {"300 K": [0.029, 0.29, 2.7, 16], "600 K": [0.025, 0.24, 2.3, 14], "900 K": [0.16, 0.22, 1.8, 12]}}, "undoped_seebeck_coefficient_microvolt_per_K": {"600 K": -498, "900 K": -379}, "undoped_seebeck_coefficient_with_scattering_by_density_of_states_microvolt_per_K": {"600 K": -533, "900 K": -401}, "undoped_seebeck_coefficient_by_axis_microvolt_per_K": {"a": {"600 K": -505, "900 K": -372}, "c": {"600 K": -487, "900 K": -392}}, "undoped_conductivity_over_relaxation_time_1e18_per_ohm_m_s": {"600 K": 0.01, "900 K": 0.18}, "undoped_conductivity_over_relaxation_time_by_axis_1e18_per_ohm_m_s": {"a": {"600 K": 0.0096, "900 K": 0.18}, "c": {"600 K": 0.011, "900 K": 0.19}}, "undoped_carriers_of_each_sign_per_cm3": {"600 K": 8.3e+16, "900 K": 1.6e+18}, "fermi_level_below_the_valence_band_top_eV": {"300 K": [-0.08, -0.02, 0.06, 0.26], "600 K": [-0.23, -0.11, 0.02, 0.24], "900 K": [-0.34, -0.22, -0.04, 0.22]}, "conductivity_mass_in_electron_masses": {"300 K": [1.1, 1.1, 1.2, 1.6], "600 K": [1.3, 1.3, 1.4, 1.7], "900 K": [1.5, 1.5, 1.5, 1.8]}, "seebeck_mass_in_electron_masses": {"300 K": [1.0, 1.0, 1.1, 1.6], "600 K": [1.2, 1.2, 1.2, 1.5], "900 K": [1.3, 1.3, 1.4, 1.6]}, "highest_power_factor_over_relaxation_time_1e10_W_per_m_K2_s": {"300 K": 4.0, "600 K": 13, "900 K": 25}, "doping_at_that_power_factor_per_cm3": {"300 K": 7e+20, "600 K": 6e+20, "900 K": 1e+21}, "seebeck_coefficient_at_that_power_factor_microvolt_per_K": {"300 K": 57, "600 K": 109, "900 K": 126}, "with_a_coefficient_of_at_least_100_microvolt_per_K": {"highest_power_factor_over_relaxation_time_1e10_W_per_m_K2_s": {"300 K": 4.0}, "doping_at_that_power_factor_per_cm3": {"300 K": 1e+20}, "seebeck_coefficient_at_that_power_factor_microvolt_per_K": {"300 K": 127}}, "gap_of_these_bands_eV": 0.7}, "ground_state": {"method": "r²SCAN", "program": "dft", "energy_above_hull_meV_per_atom": 30, "magnetic_order": "none"}, "notes_on_the_results": {"notes": ["The bands are r²SCAN's, corrected by a fit to HSE06's own levels at 58 k-points. Near the edges the fit misses a point that is left out of it by about 3 meV, on average.", "The bands have a gap of 0.70 eV, against a gap of 0.33 eV in r²SCAN with spin–orbit coupling.", "Within 0.3 eV of their top, the valence bands have maxima at the zone-boundary point k = (0, 0, 1.5) (one valley). Here k is in the reciprocal axes of the conventional cell. Valleys with a barrier of under 15 meV between them count as one.", "The undoped crystal's own electrons and holes change the coefficient by 10 μV/K or more up to 10¹⁸ per cm³ at 600 K and up to 10¹⁹ at 900 K, and the second set's often at heavier doping and lower temperature too. Those values, of which some even have their sign reversed, hang on the gap, and on giving electrons and holes the same relaxation time.", "The undoped values hang on the gap, and the coefficient above all on the assumption that electrons and holes have the same relaxation time. At 600 K they hold only for a perfect crystal, since a real one's defects can outnumber so few carriers. At 300 K the gap is too wide for the sums to give them.", "The highest power factor is sought among the dopings of 10¹⁷ to 10²¹ per cm³ that give the coefficient the carriers' own sign, and leave the Fermi level within 0.5 eV of the gap. At 900 K it is still rising at one of those limits. At 300 K its coefficient is under 100 μV/K in size, so the carriers' own conduction of heat would leave a poor thermoelectric."]}, "run_times": {"this_property": ["r²SCAN+SOC single point with band energies, 3 runs (4 atoms, 256 k-points): from 14 s (bands at 11 k-points) to 22 s (bands at 50 k-points) on 4 vCPUs (Intel Xeon), summing to 52 s.", "r²SCAN+SOC single point with band energies, 2 runs (4 atoms, 256 k-points): 10 s (bands at 161 k-points) and 10 s (bands at 103 k-points) on 16 vCPUs (Intel Xeon).", "Gaussian-process model of a hybrid's correction to the bands, 3 runs: 1 s each on 4 vCPUs (Intel Xeon), summing to 3 s.", "HSE06+SOC single point with band energies, 2 runs (4 atoms, 50 k-points, light settings): 49 s (bands at 20 k-points) and 57 s (bands at 28 k-points) on 16 vCPUs (Intel Xeon).", "BoltzTraP2, band interpolation and Boltzmann transport (4 atoms, 3 bands, 260 irreducible k-points): 5 s on 4 vCPUs (Intel Xeon).", "BoltzTraP2, band interpolation and search for valleys (4 atoms, 3 bands, 260 irreducible k-points): 4 s on 4 vCPUs (Intel Xeon).", "Together these used 38 vCPU-minutes."]}}